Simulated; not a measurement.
{"formula": "Rb(UO2)2(C2O4)2(OH)·2H2O", "space_group": "P2_1/m", "property": "refractive index and optical absorption", "method": {"name": "r²SCAN with spin–orbit coupling, by independent particles, with the shift that would give HSE06's gap without the coupling, and without excitons, local fields or phonons", "program": "dft", "known_error": "In our tests it missed 15 measured gaps of compounds of Tl, Pb or Bi by 0.4 eV on average, mostly too low, and eight refractive indices were 4% too high."}, "notes": ["Each transition is smeared by 0.1 eV, which limits how well an onset is placed.", "The onsets share the error of HSE06's gap.", "The remaining notes are on the crystal's structure and ground state.", "In our tests on UO₂, CeO₂ and CeF₃, the gap in r²SCAN+U was about 1 to 3 eV too narrow (against the measured gaps in Chen and Kaltsoyannis, J. Phys. Chem. C 126, 11426, 2022; Lukens et al., Chemical Science, 2023; and Itoh et al., Journal of Luminescence, 2009).", "With spin–orbit coupling a gap in r²SCAN+U is usually too narrow, so it needn't be nearer the real one than the gap without."], "caution": "The crystal's structure or ground state is in some doubt; see the notes after the results.", "values": {"refractive_index_at_long_wavelengths": 1.64, "electronic_permittivity": 2.69, "refractive_index_at_589_nm": 1.66, "refractive_index_at_589_nm_by_polarisation": {"along b": 1.63, "at 39° from a": 1.63, "at 34° from c": 1.73}, "birefringence_at_long_wavelengths": 0.093, "birefringence_at_589_nm": 0.103, "abbe_number": 35, "onset_of_direct_absorption_at_1_per_μm_eV": 4.11, "onset_above_band_gap_eV": 0.01, "onset_of_direct_absorption_at_10_per_μm_eV": 5.08, "direct_absorption_at_589_nm_per_μm": 0, "efficiency_of_an_ideal_solar_cell_0.5_μm_thick_by_direct_absorption_percent": 0.0}, "structure": {"cell": {"a": 5.619, "b": 13.567, "c": 9.714, "beta": 95.76}, "sites": [["Rb", "2e", 0.0986, 0.25, 0.0899], ["U", "4f", 0.2854, 0.5892, 0.2622], ["H", "2e", 0.1172, 0.25, 0.4663], ["H", "2e", 0.363, 0.25, 0.3981], ["H", "2e", 0.4681, 0.25, 0.6231], ["H", "4f", 0.2938, 0.6942, 0.6439], ["C", "4f", 0.0187, 0.5478, 0.5416], ["C", "4f", 0.4549, 0.0514, 0.0173], ["O", "2e", 0.2885, 0.25, 0.4839], ["O", "2e", 0.6093, 0.25, 0.6939], ["O", "2e", 0.644, 0.25, 0.3008], ["O", "4f", 0.0163, 0.6285, 0.166], ["O", "4f", 0.0653, 0.052, 0.3444], ["O", "4f", 0.1325, 0.6153, 0.4878], ["O", "4f", 0.3248, 0.0565, 0.1145], ["O", "4f", 0.4424, 0.05, 0.6468], ["O", "4f", 0.4814, 0.6217, 0.0541]], "relaxed_in": "r²SCAN+U (U = 1 eV on uranium)", "starting_structure": "a calculated one from the Materials Project"}, "ground_state": {"method": "r²SCAN+U", "program": "dft", "energy_above_hull_meV_per_atom": 67, "magnetic_order": "none"}, "notes_on_the_results": {"notes": ["Every transition is moved up by 1.81 eV, which without the coupling would make the least direct gap 4.44 eV, as in HSE06. The coupling narrows r²SCAN's least direct gap by 0.33 eV, to 2.30 eV, which the shift makes 4.11 eV. It narrows r²SCAN's band gap by 0.33 eV, and the same change turns the 4.43 eV in HSE06 into 4.10 eV.", "Some polarisation reaches 1 per μm at 4.11 eV, and at 5.04 eV all of them do, a spread of 0.93 eV. The first polarisation lies at 29° from c and the last at 35° from a, 90° apart.", "Up to 11 eV, the mean ε₂, smoothed by 0.1 eV, has 5 peaks, of which the lowest in energy and the most prominent are 1.1 at 5.5 eV, 1.4 at 7.4 eV, 2.0 at 9.5 eV and 2.5 at 10.2 eV.", "Without the coupling, by the same functional and shift, absorption would reach 1 per μm at 4.46 eV, which is 0.03 eV above its band gap of 4.43 eV; the spread between polarisations would be 0.64 eV; the index at 589 nm would be 1.67; the Abbe number would be 35.7; a film's efficiency would be 0.0%.", "Local fields, which are strong in a molecule or a molecular ion, would lower the index most along its bonds, and can halve the birefringence, though they hardly changed a carbonate's. With an empty 5f shell, the real absorption can begin far under HSE06's gap. UO₃'s begins about 1 eV under it (Wei et al., Chem. Sci. 16, 6744, 2025), and uranyl salts absorb from 2.5 eV (Skrodzki et al., Sci. Rep. 8, 11629, 2018), though our HSE06 gives UO₂F₂ a gap of 5.0 eV. r²SCAN misplaces the f levels of uranium, so the transitions from or to them are unreliable.", "A uranyl group also absorbs light from about 2.5 eV (Skrodzki et al., 2018, Sci. Rep. 8, 11629), by an excitation within the group, which a band gap leaves out.", "The remaining notes are on the crystal's structure and ground state.", "The crystal's relaxation moved far from the starting structure.", "The ground state's band edges weren't searched for again with spin–orbit coupling, so its gap with that may be too wide."]}, "run_times": {"this_property": ["r²SCAN single point, 2 runs (54 atoms): 17 s (20 k-points) and 27 s (60 k-points) on 16 vCPUs (AMD EPYC).", "r²SCAN single point with band energies, 2 runs (54 atoms, 20 k-points): 23 s (bands at 21 k-points) and 36 s (bands at 65 k-points) on 16 vCPUs (AMD EPYC).", "HSE06 single point with band energies (54 atoms, 20 k-points, bands at 7 k-points): 9.6 min on 32 vCPUs (AMD EPYC).", "r²SCAN+SOC single point with band energies (54 atoms, 20 k-points, with a search for the band edges over many further k-points): 48 s on 16 vCPUs (AMD EPYC).", "r²SCAN+SOC single point with independent-particle optics (54 atoms, 20 k-points, 160-point k-mesh for the optics, 412 empty bands): 96 min on 32 vCPUs (AMD EPYC).", "r²SCAN single point with independent-particle optics, 2 runs (54 atoms, 20 k-points, 354 bands): 76 s (k·p interpolation between the k-points) and 92 s (160-point k-mesh for the optics) on 16 vCPUs (AMD EPYC).", "Together these used 58 vCPU-hours."]}}